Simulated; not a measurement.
{"formula": "ZrSnBi", "space_group": "P4/nmm", "property": "Bader charges", "method": {"name": "r²SCAN+rVV10, with Bader's analysis of the density", "program": "our DFT code", "known_error": "In our tests on over 100 crystals, our DFT code's and VASP's mean charges of an element differed by 0.01 e in the median, and by about 0.3 e at most, in perchlorates, where our DFT code's match a calculation with all the electrons."}, "notes": ["A Bader charge is not an oxidation state: in a salt it's usually smaller, and in an alloy it also counts how the atoms share the space.", "Our own script averages the atoms' charges, and gives any maximum of the density on a bond between two like atoms of a non-metal or metalloid to those atoms.", "Electrons between the atoms, as in an electride, count as an atom's unless the density has a maximum there.", "The values leave out spin–orbit coupling."], "values": {"mean_charges_e": {"Zr": 1.35, "Sn": -0.53, "Bi": -0.82}, "mean_basin_volumes_Å3": {"Zr": 16.6, "Sn": 25.4, "Bi": 32.3}}, "structure": {"origin_choice": 2, "cell": {"a": 4.082, "c": 8.912}, "sites": [["Zr", "2c", 0.25, 0.25, 0.2599], ["Sn", "2a", 0.75, 0.25, 0], ["Bi", "2c", 0.25, 0.25, 0.6191]], "relaxed_in": "r²SCAN+rVV10", "starting_structure": "a calculated one from the Alexandria database"}, "ground_state": {"method": "r²SCAN+rVV10", "program": "our DFT code", "energy_above_hull_meV_per_atom": 0, "magnetic_order": "none"}, "run_times": {"this_property": ["Our DFT code, r²SCAN+rVV10 single point with Bader charges (6 atoms, 576 k-points): 19 s on 4 vCPUs (AMD EPYC)."]}}